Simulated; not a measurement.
{"material": "Pm-3m ScPd₃(100) on Pnma Nb₂C(011)", "family": "joints between two conductors", "design": {"substrate": "Nb2C", "film": "ScPd3", "fit": 1}, "method": "One abrupt interface between two stoichiometric slabs in vacuum, at 0 K, with the film strained to the substrate. Indices are on the axes of each space group's standard setting. Each crystal was relaxed beforehand in r²SCAN+rVV10 in VASP. The learned potential PET-MAD ranked its faces and endings, and with D3 chose the arrangement, and but for magnetic metals and some other magnets set the film's thinning and inner displacements and each slab's far face, which DFT holds as they are. r²SCAN+rVV10 in our DFT code (PAW, 480 eV, dipole correction) relaxed up to 6 Å on each side of the interface, and the same atoms of each slab alone, for up to three pairs of endings. The values are those of the pair with the highest work of separation less the cost of its two cuts, which is the potential's less what the bare slabs gain in DFT.", "check_against_measurements": {"summary": "The works were compared with published values for 30 pairs. The 6 pairs of solid elements, whose values rest on estimated surface energies, were 0.27 J/m² off (root mean square), but the 24 of a metal on a carbide, nitride or boride, mostly measured as liquid drops and then raised by 28% (the median by which the solid metals' calculated surface energies exceed their liquids' measured surface tensions), were 1.3 J/m² too high on average, and their differences hardly beat predicting none (1.15 against 1.26 J/m²). The work functions of 41 faces, nearly all of elements, were 0.31 eV off, and 0.11 eV too low on average. Works between other compounds, and the distance, are unchecked. About a fifth of the library was added after this comparison: most of its magnets, ordered alloys and semimetals, every crystal of over 24 atoms, and those with Pr, Nd or a noble gas.", "properties": {"work of separation": {"bar": "missed, with an error in a change of 1.18 J/m², against a bar of 0.45 and 1.44 for predicting no change", "least_change_taken_as_resolved": "1.45 J/m²"}, "contact potential": {"bar": "missed, with an error in a change of 0.41 eV, against a bar of 0.30 and 0.82 for predicting no change", "least_change_taken_as_resolved": "0.45 eV"}}}, "warnings": ["Nothing tests how far the two crystals would react in time, or whether this interface could be grown. Other faces, endings or oxygen contents can give very different values."], "substrate": {"formula": "Nb2C", "space_group": "Pnma", "lattice_lengths_A": [10.951, 3.088, 4.964], "face": "(011)", "cells_in_the_ending": 1, "outer_planes_before_relaxing": "Nb₂, C₂ at 0.6 Å, Nb₄ at 1.3 Å, C₂ at 1.9 Å (the cut goes through a plane of Nb₄, and leaves it partly filled, with Nb₂)", "on_the_relaxed_bare_face": "each element's outermost atom lies at a depth of 0.0 Å for Nb and 0.3 Å for C", "bare_work_function_eV": 3.9}, "film": {"formula": "ScPd3", "space_group": "Pm-3m", "lattice_lengths_A": [3.966, 3.966, 3.966], "face": "(100)", "cells_in_the_ending": 1, "outer_planes_before_relaxing": "Pd₂, ScPd at 2.0 Å", "on_the_relaxed_bare_face": "each element's outermost atom lies at a depth of 0.0 Å for Pd and 1.9 Å for Sc", "note": "The lattice lengths are the unstrained crystal's, and the bare levels the strained film's.", "bare_work_function_eV": 4.75}, "fit": "4 cells of ScPd₃(100) on 1 of Nb₂C(011), with [011] along [01-1], in 64.0 Å² and 108 atoms; the film is strained by +4.2% and −2.4% in the plane and −0.8% along its normal", "values": {"work_of_separation_J_per_m2": 3.32, "shortest_distance_across_A": 2.13, "contact_potential_eV": 0.85}, "standard_errors": {}, "definitions": {"work_of_separation_J_per_m2": "The energy to part the interface into two relaxed slabs, with the film still strained.", "shortest_distance_across_A": "The shortest distance between an atom of the substrate and one of the film.", "contact_potential_eV": "The film's work function less the substrate's, on the bare faces that join."}, "search": ["the learned potential PET-MAD, with D3's dispersion, relaxed 32 placings of 2 pairs of endings, and has a work of separation of 3.44 J/m² for this one", "Nb₂C ends, before relaxing and in one cell of its face, in Nb₂, C₂ at 0.6 Å, Nb₄ at 1.3 Å, C₂ at 1.9 Å (the cut goes through a plane of Nb₄, and leaves it partly filled, with Nb₂)", "ScPd₃ ends, before relaxing and in one cell of its face, in Pd₂, ScPd at 2.0 Å"], "other_endings": ["in the same DFT with ScPd₃ ending in ScPd, Pd₂ at 2.0 Å, which ranks 0.43 J/m² behind: contact potential +0.19 eV and work of separation 2.90 J/m², with a bare work function of 4.09 eV for ScPd₃ and Sc–C nearest across (its joined cell's furthest atom, of Nb, moved 0.51 Å)"], "bonding": "shortest distance across 2.13 Å (Pd–C, the film's atom first); contacts within 1.17 times their covalent radii and 0.7 Å of both atoms' shortest: Pd–C 3.1 per nm² at 2.13–2.14 Å, Pd–Nb 25.0 per nm² at 2.48–3.27 Å", "structure": {"cell_A": [[5.846, 0.0, 0.0], [0.0, 10.951, 0.0], [0.0, 0.0, 38.4]], "symbols": "Nb Nb C C Nb Nb Nb Nb C C Nb Nb Nb Nb C C Nb Nb Nb Nb C C Nb Nb Nb Nb C C Nb Nb Nb Nb C C Nb Nb Nb Nb C C Nb Nb Nb Nb C C Nb Nb Nb Nb C C Nb Nb Nb Nb C C Nb Nb Sc Pd Pd Pd Sc Pd Pd Pd Sc Pd Pd Pd Sc Pd Pd Pd Sc Pd Pd Pd Sc Pd Pd Pd Sc Pd Pd Pd Sc Pd Pd Pd Sc Pd Pd Pd Sc Pd Pd Pd Sc Pd Pd Pd Sc Pd Pd Pd", "substrate_atoms": 60, "positions_from_the_learned_potential_A": [[3.92, 8.67, 7.41], [1.0, 7.76, 7.4], [4.96, 6.78, 7.7], [2.04, 9.65, 7.7], [2.97, 0.43, 8.48], [0.05, 5.05, 8.48], [0.17, 10.44, 8.43], [3.09, 5.98, 8.43], [4.08, 4.09, 8.94], [1.15, 1.38, 8.94], [5.1, 2.23, 9.59], [2.17, 3.24, 9.59], [2.23, 8.68, 9.78], [5.15, 7.74, 9.78], [3.25, 6.8, 10.38], [0.33, 9.62, 10.38], [1.34, 0.49, 11.02], [4.27, 4.98, 11.02], [4.27, 10.46, 10.96], [1.35, 5.96, 10.96], [2.36, 4.11, 11.58], [5.28, 1.37, 11.58], [3.39, 2.23, 12.22], [0.47, 3.24, 12.22], [0.57, 8.71, 12.33], [3.5, 7.72, 12.33], [1.61, 6.84, 12.96], [4.53, 9.59, 12.96], [5.52, 0.5, 13.58], [2.6, 4.97, 13.58], [2.63, 10.45, 13.6], [5.55, 5.98, 13.6], [0.7, 4.11, 14.22], [3.63, 1.36, 14.22], [1.74, 2.23, 14.82], [4.66, 3.24, 14.82], [4.74, 8.71, 14.96], [1.82, 7.71, 14.96], [5.78, 6.85, 15.61], [2.85, 9.57, 15.61], [3.86, 0.47, 16.23], [0.94, 5.0, 16.23], [0.95, 10.43, 16.17], [3.88, 5.99, 16.17], [4.9, 4.18, 16.79], [1.98, 1.29, 16.8], [0.09, 2.25, 17.29], [3.01, 3.22, 17.29], [3.03, 8.69, 17.63], [0.11, 7.73, 17.63], [4.03, 6.87, 18.22], [1.11, 9.55, 18.23], [2.14, 0.4, 18.84], [5.08, 5.07, 18.82], [5.11, 10.45, 18.82], [2.19, 5.97, 18.84], [3.22, 4.17, 19.25], [0.28, 1.3, 19.26], [4.33, 2.35, 19.66], [1.4, 3.14, 19.65], [4.6, 0.03, 30.99], [1.67, 0.03, 31.0], [0.21, 9.61, 29.1], [0.21, 1.4, 29.1], [4.59, 0.03, 27.1], [1.67, 0.03, 27.13], [0.21, 9.59, 25.2], [0.19, 1.38, 25.18], [4.59, 10.88, 23.23], [1.65, 10.84, 23.29], [0.47, 9.53, 21.05], [0.21, 1.3, 21.46], [4.6, 5.51, 30.99], [1.67, 5.51, 31.0], [0.21, 4.14, 29.1], [0.21, 6.88, 29.1], [4.59, 5.51, 27.1], [1.67, 5.51, 27.13], [0.19, 4.17, 25.17], [0.22, 6.91, 25.17], [4.55, 5.64, 23.27], [1.62, 5.62, 23.21], [0.06, 4.22, 21.45], [0.43, 6.82, 20.79], [1.67, 2.77, 30.99], [4.59, 2.77, 31.0], [3.13, 1.4, 29.1], [3.13, 4.14, 29.1], [1.67, 2.77, 27.1], [4.59, 2.77, 27.13], [3.11, 1.38, 25.18], [3.11, 4.16, 25.17], [1.63, 2.79, 23.32], [4.54, 2.75, 23.29], [2.97, 1.31, 21.47], [3.09, 4.23, 21.43], [1.67, 8.25, 30.99], [4.59, 8.24, 31.0], [3.13, 6.88, 29.1], [3.13, 9.61, 29.1], [1.67, 8.24, 27.1], [4.59, 8.25, 27.13], [3.15, 6.91, 25.15], [3.17, 9.59, 25.17], [1.84, 8.22, 23.04], [4.77, 8.28, 23.05], [3.35, 6.98, 21.04], [3.41, 9.67, 20.8]], "relaxed_positions_A": [[3.92, 8.67, 7.41], [1.0, 7.76, 7.4], [4.96, 6.78, 7.7], [2.04, 9.65, 7.7], [2.97, 0.43, 8.48], [0.05, 5.05, 8.48], [0.17, 10.44, 8.43], [3.09, 5.98, 8.43], [4.08, 4.09, 8.94], [1.15, 1.38, 8.94], [5.1, 2.23, 9.59], [2.17, 3.24, 9.59], [2.23, 8.68, 9.78], [5.15, 7.74, 9.78], [3.25, 6.8, 10.38], [0.33, 9.62, 10.38], [1.34, 0.49, 11.02], [4.27, 4.98, 11.02], [4.27, 10.46, 10.96], [1.35, 5.96, 10.96], [2.36, 4.11, 11.58], [5.28, 1.37, 11.58], [3.39, 2.23, 12.22], [0.47, 3.24, 12.22], [0.57, 8.71, 12.33], [3.5, 7.72, 12.33], [1.61, 6.84, 12.96], [4.53, 9.59, 12.96], [5.52, 0.5, 13.58], [2.6, 4.97, 13.58], [2.63, 10.45, 13.6], [5.55, 5.98, 13.6], [0.7, 4.11, 14.22], [3.63, 1.36, 14.22], [1.73, 2.22, 14.82], [4.65, 3.26, 14.82], [4.76, 8.72, 14.96], [1.83, 7.71, 14.95], [5.78, 6.86, 15.61], [2.86, 9.57, 15.6], [3.86, 0.47, 16.22], [0.94, 5.01, 16.21], [0.95, 10.43, 16.19], [3.87, 6.0, 16.18], [4.9, 4.18, 16.8], [1.97, 1.3, 16.8], [0.06, 2.24, 17.31], [2.98, 3.24, 17.31], [3.05, 8.69, 17.63], [0.12, 7.72, 17.65], [4.03, 6.86, 18.23], [1.13, 9.53, 18.27], [2.13, 0.41, 18.82], [5.06, 5.06, 18.81], [5.12, 10.45, 18.86], [2.2, 5.98, 18.9], [3.19, 4.17, 19.27], [0.26, 1.31, 19.27], [4.31, 2.35, 19.71], [1.39, 3.12, 19.7], [4.58, 0.03, 31.01], [1.65, 0.03, 31.01], [0.19, 9.61, 29.12], [0.19, 1.4, 29.12], [4.58, 0.03, 27.12], [1.66, 0.03, 27.15], [0.19, 9.59, 25.23], [0.18, 1.4, 25.19], [4.57, 10.92, 23.31], [1.59, 10.86, 23.32], [0.86, 9.43, 20.9], [0.21, 1.16, 21.39], [4.58, 5.51, 31.01], [1.65, 5.51, 31.01], [0.19, 4.14, 29.12], [0.19, 6.88, 29.12], [4.58, 5.51, 27.12], [1.66, 5.51, 27.15], [0.17, 4.16, 25.16], [0.21, 6.9, 25.18], [4.54, 5.64, 23.31], [1.62, 5.61, 23.21], [0.05, 4.24, 21.45], [0.36, 6.8, 20.77], [1.66, 2.77, 31.01], [4.58, 2.77, 31.01], [3.12, 1.4, 29.12], [3.12, 4.14, 29.12], [1.66, 2.77, 27.12], [4.58, 2.77, 27.15], [3.1, 1.39, 25.17], [3.1, 4.15, 25.16], [1.6, 2.79, 23.3], [4.55, 2.74, 23.24], [2.93, 1.26, 21.48], [3.12, 4.29, 21.4], [1.66, 8.25, 31.01], [4.58, 8.24, 31.01], [3.12, 6.88, 29.12], [3.12, 9.61, 29.12], [1.66, 8.24, 27.12], [4.58, 8.25, 27.15], [3.14, 6.9, 25.17], [3.16, 9.59, 25.18], [1.79, 8.24, 23.19], [4.85, 8.3, 23.01], [3.18, 7.07, 21.19], [3.68, 9.69, 20.83]], "largest_force_eV_per_A": 0.073}, "run_times": ["structure search with the learned potential PET-MAD and D3 (108 atoms): 133 s on 16 vCPUs (AMD EPYC).", "r²SCAN+rVV10 relaxation of a slab in our DFT code, 5 runs (48 to 108 atoms): 65 to 482 s each on 16 vCPUs (AMD EPYC, Intel Xeon).", "r²SCAN+rVV10 single point of a slab in our DFT code, 5 runs (48 to 108 atoms): 39 to 454 s each on 16 vCPUs (Intel Xeon)."]}